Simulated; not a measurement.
{"formula": "K2Pa2O5F2", "space_group": "I4/mmm", "property": "electric field gradients and quadrupole couplings", "method": {"name": "r²SCAN", "program": "dft", "known_error": "In our tests on 74 crystals, 83 quadrupole couplings of various elements lay typically 10% from the measured ones, and within 25% four times in five, though small ones can be far off."}, "notes": ["The gradients are for atoms at rest. Vzz is the tensor's principal value of largest size. A coupling is the size of eQVzz/h, for the isotope's tabulated quadrupole moment Q (Stone, IAEA, INDC(NDS)-0833, 2021). A site's number counts its element's sites in the structure's order. The gradients are calculated with harder PAW data than usual, which can change the gradients at elements other than Pa by about a tenth.", "Spin–orbit coupling is left out, which can move the gradients at and beside Pa. In our tests it moved some heavy elements' by next to nothing, and Bi's in Bi₂Se₃ by over half.", "The remaining notes are on the crystal's structure and ground state.", "Few compounds of Pa have been made, so a missing competing phase is likelier than usual.", "Where empty 5f levels set the gap, that in r²SCAN can be far narrower than a hybrid functional's, and we haven't tested it against measurement.", "With spin–orbit coupling a gap in r²SCAN is usually too narrow, so it needn't be nearer the real one than the gap without."], "values": {"sites": {"K": {"Vzz_1e21_V_per_m2": -1.9, "asymmetry": 0.0, "isotope": "39K", "quadrupole_coupling_size_MHz": 2.77, "highest_NQR_line_MHz": 1.38}, "Pa": {"Vzz_1e21_V_per_m2": 15.7, "asymmetry": 0.0, "Vzz_axis": "along c (along its bonds to F and O)"}, "O1": {"Vzz_1e21_V_per_m2": -0.061, "asymmetry": 0.0, "isotope": "17O", "quadrupole_coupling_size_MHz": 0.038, "highest_NQR_line_MHz": 0.011}, "O2": {"Vzz_1e21_V_per_m2": -0.81, "asymmetry": 0.16, "isotope": "17O", "quadrupole_coupling_size_MHz": 0.5, "highest_NQR_line_MHz": 0.149}, "F": {"Vzz_1e21_V_per_m2": 2.41, "asymmetry": 0.0}}}, "structure": {"cell": {"a": 4.253, "c": 22.807}, "sites": [["K", "4e", 0, 0, 0.3107], ["Pa", "4e", 0, 0, 0.0929], ["O", "2a", 0, 0, 0], ["O", "8g", 0, 0.5, 0.1073], ["F", "4e", 0, 0, 0.1961]], "relaxed_in": "r²SCAN", "starting_structure": "a calculated one from the Alexandria database"}, "ground_state": {"method": "r²SCAN", "program": "dft", "energy_above_hull_meV_per_atom": 54, "magnetic_order": "none"}, "run_times": {"this_property": ["r²SCAN single point with electric field gradients (11 atoms, 243 k-points, 800 eV cutoff): 72 s on 4 vCPUs (Intel Xeon)."]}}